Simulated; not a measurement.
{"formula": "Mn2RhO6", "space_group": "P-31m", "property": "refractive index and optical absorption", "method": {"name": "r²SCAN+U+rVV10 by independent particles, moved to HSE06's gap, without excitons, local fields, phonons or spin–orbit coupling", "program": "dft", "known_error": "We have no test on magnets, and in our tests on 54 other crystals with direct gaps over 1.2 eV, it missed the refractive index measured below the gap by 3% on average."}, "notes": ["The onsets share the error of HSE06's gap. In our tests on 44 magnetic insulators of 3d metals, HSE06 missed the measured gap, mostly an edge of absorption, by 0.7 eV on average, and was usually too wide.", "The remaining notes are on the crystal's structure and ground state.", "r²SCAN+U+rVV10 can choose the wrong magnetic order, or give one to a crystal that really has none."], "caution": "Some of these results are doubtful; see the notes after them.", "values": {"refractive_index_at_long_wavelengths": 2.75, "electronic_permittivity": 7.54, "refractive_index_at_589_nm": 2.81, "refractive_index_at_589_nm_by_polarisation": {"across c": 2.96, "along c": 2.48}, "birefringence_at_long_wavelengths": 0.634, "birefringence_at_589_nm": 0.477, "abbe_number": null, "onset_of_direct_absorption_at_1_per_μm_eV": 1.43, "onset_above_band_gap_eV": 0.12, "onset_of_direct_absorption_at_10_per_μm_eV": 1.63, "direct_absorption_at_589_nm_per_μm": 2.1, "efficiency_of_an_ideal_solar_cell_0.5_μm_thick_by_direct_absorption_percent": 28.5}, "structure": {"cell": {"a": 5.052, "c": 4.369}, "sites": [["Mn", "2c", "1/3", "2/3", 0], ["Rh", "1a", 0, 0, 0], ["O", "6k", 0.3449, 0, 0.2191]], "relaxed_in": "r²SCAN+U+rVV10 (U = 1.7 eV on Mn)", "starting_structure": "a calculated one from the Alexandria database"}, "ground_state": {"method": "r²SCAN+U+rVV10", "program": "dft", "energy_above_hull_meV_per_atom": 161, "magnetic_order": "ferrimagnetic"}, "notes_on_the_results": {"notes": ["Every transition is moved up by 1.24 eV, which makes the least direct gap 1.41 eV, as in HSE06. The band gap in HSE06 is 1.31 eV, and without phonons nothing is absorbed between the two.", "The transition across r²SCAN+U+rVV10's least direct gap, at M, is forbidden or nearly so: its Kane energy 2|p|²/m is under 0.01 eV. The first transition at that point whose mean Kane energy is 1 eV or more lies 2.02 eV higher.", "The polarisations' onsets lie close together: their spread, from where one reaches 1 per μm to where all do, is 0.01 eV.", "Up to 8 eV, the mean ε₂, smoothed by 0.1 eV, has peaks of 2.7 at 1.7 eV, 1.6 at 2.4 eV, 5.9 at 3.4 eV and 11 at 6.3 eV.", "Light of 589 nm lies above the direct gap, so the index there is the real part of a complex one, which we haven't tested and which can change fast with the wavelength. The mean index rises by 0.2708 from 656 to 486 nm, for an Abbe number of 6.7, which doesn't count, since the crystal absorbs at or near those wavelengths.", "Sunlight (AM1.5G) offers 35.6 mA/cm² above the band gap of 1.31 eV, of which a film 500 nm thick on a mirror, with no reflection at its front, absorbs 30.7 by direct transitions. With only the radiative loss of a perfect absorber with that gap, a film's efficiency would be 28.5%. That is as uncertain as the absorption near the edge.", "The shift exceeds the gap that it corrects, so the strength of the absorption near the edge is uncertain. Where that absorption is strong, the index is uncertain too, even at long wavelengths. In a magnet one shift for all transitions is crude, and those within an ion's own shell, which colour many such crystals, are missing. Local fields would lower the index and the absorption most for light polarised perpendicular to its layers. In our tests on four layered semiconductors, that index less the one within the layers was 0.2 to 0.6 too high, so a large birefringence may be half the real one, and a small one many times too small or of the wrong sign.", "HSE06 can hold up moments and open a false gap in a compound of a 4d or 5d metal that is really a metal, as many ruthenates and molybdates are.", "The remaining notes are on the crystal's structure and ground state.", "The crystal has moments on Rh, which has no U, and in our tests on such compounds so narrow a gap in r²SCAN+U+rVV10 was typically a seventh of HSE06's.", "The ground state leaves out spin–orbit coupling, which is strong on Rh, and can change or remove the moments, and with them the order and any gap."]}, "run_times": {"this_property": ["HSE06 single point with band energies (9 atoms, 80 k-points, bands at 4 k-points, spin-polarised): 23 s on 16 vCPUs (AMD EPYC).", "r²SCAN+U+rVV10 single point with independent-particle optics (9 atoms, 1,100 k-points, 83 bands, k·p interpolation between the k-points, spin-polarised): 36 s on 16 vCPUs (AMD EPYC).", "r²SCAN+U+rVV10 single point with independent-particle optics (9 atoms, 1,100 k-points, 1 k-point for the optics, 26 empty bands, spin-polarised): 36 s on 16 vCPUs (AMD EPYC).", "Together these used 25 vCPU-minutes."]}}